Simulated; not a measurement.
{"what": "The passage of one Ni atom through monolayer h-BN with a single B vacancy, at 6% biaxial tension.", "series": ["Metals through monolayer h-BN with a single B vacancy, at 6% biaxial tension (the metal changes)", "Ni through monolayer h-BN with a single B vacancy, under biaxial tension (the strain changes)"], "method": "Plane-wave PAW DFT in our DFT code, with a smooth cutoff about 510 eV, Gaussian smearing of 0.01 eV, a dipole correction and a search for lower electronic states at each minimum and top. Structures, and every value that names no other method, are from r²SCAN+rVV10 on Γ alone, at its own lattice constant. The values of HSE06+rVV10, rev-vdW-DF2, RPBE are single points at those structures, and not their own minima or saddles. HSE06's rVV10 has our DFT code's own fitted damping. RPBE has no dispersion. The periodic cell is neutral, with one guest, and the sheet free-standing, with no substrate, metal film or field. Energies are static, with no zero-point or thermal terms, and with collinear spin and no spin–orbit coupling.", "search": "The learned potential PET-MAD-S 1.6 proposed the structures: it dropped the atom on up to ten spots of each face (or of one, where they're alike) and put it at 16 random places in the sheet, all within 2.3 Å of the defect's middle, and relaxed 1 way through, of which 1 had its minima relaxed in DFT. The minima and tops given here were then relaxed in r²SCAN+rVV10, with every atom free and the cell fixed, the tops by a climbing elastic band. The atom was also dropped into the widest channel in r²SCAN+rVV10 itself. The path is the lowest over all those hops, which may be joined through copies by symmetry. Hops that looked far lower than the highest weren't climbed. No path was tried on which the atom stays behind in place of one of the sheet's, so a lower route may exist.", "lab_check": "The barriers are unchecked, as we found no measured one for a metal's passage through a known opening. Against related measurements, mostly on supported sheets or bulk crystals, r²SCAN+rVV10 missed two of our marks. Taking a top under the free atom's energy plus 0.3 eV as passable, it gave 4 of 5 reported outcomes (3 of them inferred with DFT's help), but not the only one that was blocked, Au at bilayer silica. For K on graphene it gave a binding 46% (0.46 eV) stronger, and a height just over 7% lower, than those on graphite, against marks of 25% and 7%. It met our marks on 6 bond lengths in graphene's holes (1.2% off on average; 4 are EXAFS fits of N-doped carbon powders) and on adatoms' sites and magnetism (5 of 6 right, but not Co's site).", "known_errors": "The search can miss a lower path or minimum. A second one, with other random starts and twice the effort, moved 5 of 58 random cases' barriers by over 0.1 eV: one down by 0.4 eV (53%), and four up by 8 to 14%. Another learned potential led DFT to a barrier over 0.1 eV lower in 2 of 27 (by 4 to 5%), and to such a deeper minimum in 1 of 28 (by 7% of its binding). Cells about twice as large moved 10 barriers by 0.05 eV on average (1.5% of their mean, but 45% of the smallest), and their binding energies by up to 7%, though the cases that depend most on the k-mesh weren't among them. In 4 cases VASP, on the same structures, differed by up to 0.02 eV in the barrier (at most 8%) and up to 0.13 eV in the binding energy (29% of that one).", "definitions": "A minimum counts if the guest has pulled none of the sheet's atoms from its place and lies within 3.1 Å of the defect's axis, or else only where no other was found. A landing is the lowest such one that an atom dropped from that side relaxed into, which can lie within the sheet, or at which the proposed paths stopped at over 0.5 Å from the middle on that side, if the way from there has the same top. A barrier is the path's top over that landing, so it leaves out the energy to get away again afterwards. The binding energy is the free atom's and the empty sheet's, less that of the deepest minimum that counts, which needn't lie on the path. A height is over the sheet's middle plane, as that lies about the atom. The solid metal is fcc Ni.", "doubts": ["Some of these results are doubtful; see the notes after them."], "empty_sheet": {"cell": "N36B35", "unstrained_lattice_constant_A": 2.499, "faces_are_alike": true, "widest_straight_channel_radius_to_the_nuclei_A": 1.88, "buckling_A": 0.0, "cell_moment_muB": {"r²SCAN+rVV10": 1.0, "HSE06+rVV10": 1.0, "rev-vdW-DF2": 1.0, "RPBE": 1.0}, "highest_filled_and_lowest_empty_level_from_the_upper_vacuum_eV": {"r²SCAN+rVV10": [-6.23, -4.73], "HSE06+rVV10": [-6.78, -4.36]}, "about": "This is the lowest form that was found from starts near the plain cut. One whose atoms have hopped to other sites could be lower.", "largest_move_as_the_opening_relaxed_A": 0.36}, "free_atom_moment_muB": {"r²SCAN+rVV10": 2.0, "HSE06+rVV10": 2.0, "rev-vdW-DF2": 2.0, "RPBE": 2.0}, "outcome": "A negative barrier means that those single points put the top's structure under the landing's, so that they show no barrier at that structure. In r²SCAN+rVV10 the opening holds the atom 7.0 eV more tightly than the perfect sheet does, so getting away costs more than passing.", "energies": {"barrier_from_above_eV": {"r²SCAN+rVV10": 0.05, "HSE06+rVV10": -0.04, "rev-vdW-DF2": 0.09, "RPBE": 0.09}, "binding_energy_eV": {"r²SCAN+rVV10": 8.1, "HSE06+rVV10": 7.52, "rev-vdW-DF2": 8.24, "RPBE": 7.33}, "top_over_the_free_atom_eV": {"r²SCAN+rVV10": -8.05, "HSE06+rVV10": -7.56, "rev-vdW-DF2": -8.15, "RPBE": -7.24}, "deepest_minimum_over_the_solid_metal_eV": {"r²SCAN+rVV10": -3.26}, "top_over_the_solid_metal_eV": {"r²SCAN+rVV10": -3.2}, "deepest_minimum_over_an_adatom_on_the_perfect_sheet_eV": {"r²SCAN+rVV10": -6.98, "HSE06+rVV10": -6.93, "rev-vdW-DF2": -6.7, "RPBE": -6.45}, "top_over_an_adatom_on_the_perfect_sheet_eV": {"r²SCAN+rVV10": -6.92, "HSE06+rVV10": -6.98, "rev-vdW-DF2": -6.61, "RPBE": -6.36}}, "agreement": {"barrier_from_above": "The 4 functionals span 0.13 eV, and differ in sign.", "binding_energy": "The 4 functionals span 0.91 eV (11% of r²SCAN+rVV10's value), and agree on the sign.", "top_over_the_free_atom": "The 4 functionals span 0.91 eV (11% of r²SCAN+rVV10's value), and agree on the sign."}, "landing_from_above": {"height_A": 0.45, "nearest_neighbours_A": {"N": [1.81, 1.81, 1.83]}, "guest_hirshfeld_moment_muB": 0.77, "guest_bader_charge_e": 1.09, "largest_move_of_a_sheet_atom_A": 0.19, "cell_moment_muB": {"r²SCAN+rVV10": 1.0, "HSE06+rVV10": 1.0, "rev-vdW-DF2": 1.0, "RPBE": 1.0}, "highest_filled_and_lowest_empty_level_from_the_upper_vacuum_eV": {"r²SCAN+rVV10": [-6.04, -5.26], "HSE06+rVV10": [-6.64, -5.04]}}, "top_of_the_path": {"height_A": -0.38, "nearest_neighbours_A": {"N": [1.81, 1.82, 1.82]}, "guest_hirshfeld_moment_muB": 0.74, "guest_bader_charge_e": 1.1, "largest_move_of_a_sheet_atom_A": 0.16, "cell_moment_muB": {"r²SCAN+rVV10": 1.0, "HSE06+rVV10": 3.0, "rev-vdW-DF2": 1.0, "RPBE": 1.0}, "highest_filled_and_lowest_empty_level_from_the_upper_vacuum_eV": {"r²SCAN+rVV10": [-6.11, -5.43], "HSE06+rVV10": [-6.7, -4.92]}, "energy_of_bending_the_sheet_alone_eV": 0.46}, "path": {"about": "From above to below, in r²SCAN+rVV10. Energies count from the landing from above, and the images' include the smearing's entropy.", "steps": [{"minimum_eV": 0.0, "height_A": 0.45, "nearest_neighbours_A": {"N": [1.81, 1.81, 1.83]}}, {"hop": "climbed", "top_eV": 0.05, "images_height_A": [0.45, 0.39, -0.0, -0.38, -0.45], "images_eV": [0.0, 0.04, 0.03, 0.05, 0.0], "images_cell_moment_muB": [1.0, 1.0, 3.0, 1.0, 1.0]}, {"minimum_eV": 0.0, "height_A": -0.45, "nearest_neighbours_A": {"N": [1.81, 1.81, 1.83]}}], "crosses_this_far_from_the_axis_A": 0.0}, "structures": {"about": "Cartesian positions in Å, from r²SCAN+rVV10, of the guest and of 24 of the sheet's atoms about its way.", "cell": [[15.896, 0.0, 0.0], [-7.948, 13.767, 0.0], [0.0, 0.0, 14.0]], "empty": ["N 1.64 -0.95 0.00", "B -1.37 2.37 0.00", "N -0.01 1.89 0.00", "N -1.35 3.90 0.00", "B 1.37 -2.38 0.00", "N 2.70 -3.12 0.00", "B 2.74 0.00 0.00", "N 4.05 -0.78 0.00", "B 1.37 2.37 0.00", "N 2.67 1.54 0.00", "B 0.00 4.64 0.00", "N 1.35 3.89 0.00", "B 4.01 -2.32 0.00", "B 3.99 2.30 0.00", "N -4.04 -0.78 0.00", "B -4.01 -2.32 0.00", "N -2.70 -3.11 0.00", "B -2.73 0.00 0.00", "N -1.63 -0.94 0.00", "B -3.99 2.31 0.00", "N -2.67 1.54 0.00", "B 0.00 -4.61 0.00", "B -1.36 -2.37 0.00", "N 0.00 -3.09 0.00"], "landing_from_above": ["Ni 0.00 -0.07 0.47", "N 1.58 -0.85 0.06", "B -1.36 2.34 0.02", "N 0.00 1.71 0.07", "N -1.34 3.86 0.00", "B 1.40 -2.33 0.01", "N 2.70 -3.10 0.00", "B 2.77 -0.02 0.01", "N 4.07 -0.78 -0.01", "B 1.36 2.34 0.02", "N 2.69 1.54 0.01", "B 0.00 4.61 0.00", "N 1.34 3.86 0.00", "B 4.03 -2.31 -0.01", "B 4.00 2.30 0.00", "N -4.07 -0.78 -0.01", "B -4.03 -2.31 -0.01", "N -2.70 -3.10 0.00", "B -2.77 -0.02 0.01", "N -1.58 -0.85 0.06", "B -4.00 2.30 0.00", "N -2.69 1.54 0.01", "B 0.00 -4.58 0.00", "B -1.40 -2.33 0.01", "N 0.00 -3.05 0.01"], "top_of_the_path": ["Ni 0.00 -0.02 -0.40", "N 1.57 -0.88 -0.04", "B -1.36 2.38 -0.02", "N 0.00 1.76 -0.08", "N -1.35 3.88 0.00", "B 1.40 -2.35 -0.01", "N 2.70 -3.11 0.00", "B 2.76 -0.03 0.00", "N 4.06 -0.78 0.01", "B 1.36 2.38 -0.02", "N 2.68 1.54 -0.01", "B 0.00 4.63 0.00", "N 1.35 3.88 0.00", "B 4.02 -2.32 0.01", "B 3.99 2.30 0.00", "N -4.06 -0.78 0.01", "B -4.02 -2.32 0.01", "N -2.70 -3.11 0.00", "B -2.76 -0.03 0.00", "N -1.57 -0.88 -0.04", "B -3.99 2.30 0.00", "N -2.68 1.54 -0.01", "B 0.00 -4.59 0.00", "B -1.40 -2.35 -0.01", "N 0.00 -3.07 -0.01"]}, "notes_on_the_results": {"doubts": ["The top is a crossing of two electronic states, and not a smooth saddle. Other functionals would put that crossing elsewhere, so their single points there are probably too low."]}, "run_times": ["relaxation with r²SCAN+rVV10 in our DFT code (2 atoms): 4 s on 8 vCPUs (AMD EPYC).", "starting structures, relaxed by the learned potential PET-MAD-S 1.6 (71 atoms): 71 s on 4 vCPUs (AMD EPYC).", "r²SCAN+rVV10 relaxations in our DFT code, with searches for lower electronic states, 17 runs (71 to 72 atoms): 114 to 295 s each on 16 vCPUs (AMD EPYC, Intel Xeon).", "a search for resting places and paths, by the learned potential PET-MAD-S 1.6 (72 atoms): 86 s on 8 vCPUs (Intel Xeon).", "r²SCAN+rVV10 climbing elastic band in our DFT code, with a search for lower electronic states at its top, 2 runs (72 atoms): 766 to 4,101 s each on 16 vCPUs (AMD EPYC, Intel Xeon 6975P-C).", "single points in our DFT code, with searches for lower electronic states, by r²SCAN+rVV10, rev-vdW-DF2, RPBE, 4 runs (1 to 72 atoms): 134 to 536 s each on 16 vCPUs (AMD EPYC, Intel Xeon).", "HSE06+rVV10 single point in our DFT code, started from r²SCAN+rVV10's, with searches for lower electronic states, 2 runs (72 atoms): 33 to 60 s each on one H100.", "single points in our DFT code, with searches for lower electronic states, by r²SCAN+rVV10 (71 atoms): 122 s on 16 vCPUs (AMD EPYC 9755).", "HSE06+rVV10 single point in our DFT code, started from r²SCAN+rVV10's, with searches for lower electronic states, 2 runs (1 to 71 atoms): 25 to 33 s each on one H200.", "r²SCAN+rVV10 relaxation of the solid metal in our DFT code (1 atoms): 9 s on 8 vCPUs (AMD EPYC)."]}